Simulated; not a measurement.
{"film": "amorphous Nb₂O₅", "guest": "Hf", "method": "Plane-wave PAW DFT in our DFT code, at Γ, in fixed periodic cells with one added atom of the guest. Many starts were proposed by a learned potential, and r²SCAN found every structure here, with a cutoff of 330 eV, coarse grids and a held total spin. Energies are single points at those structures, with a free spin and the program's search for lower electronic states, in r²SCAN, r²SCAN+rVV10 and PBEsol at 570 eV, and in HSE06 and DD-PBE0 at 510 eV. (The cutoffs are smooth, and the program's warnings quote their upper ends, 10% higher.) Another method may prefer another site, spin or path than r²SCAN's. DD-PBE0 is PBE0 with 1/ε∞ of exact exchange, here 0.21. A full shell with a wide gap was tested for a magnetic state only in r²SCAN. There is no spin–orbit coupling, and no thermal or zero-point term. A cell's highest filled and lowest empty Kohn–Sham levels are given where they lie at the guest, shifted for its images, which can put them outside the gap.", "cells": "The film is modelled by 6 periodic cells, with no surface, which were chosen from 8 for a low energy and a wide gap. First the learned potential PET-MAD-S 1.6 quenched them from the melt at a median rate of about 60 K/ps, with springs to keep hot anions from pairing. r²SCAN, in an earlier build of our DFT code, then aged each by keeping whichever of over 100 local disturbances lowered it, and r²SCAN+rVV10 relaxed it to zero stress. This record uses 2 of them.", "check_against_measurements": "We found no measured energy of solution or charge level to check these against. Ten ions' bonds in silica, two silicate glasses and As₂Se₃ were a mean of 3.7% from those in X-ray absorption, and mostly too long, which missed our mark of 3%. The measured ions have compensating charges nearby, which these lack, and six are in a glass of another composition.", "known_errors": "Cells scatter by a median 0.14 eV, and in 10 trials another seed's first search moved the stablest energy by a mean of 0.15 eV (each about 6% of a typical one), and at worst by 0.65 eV. In cells four times as large, 9 energies at charge +1 moved by a mean of 0.02 eV (about 1%), 16 at +2 by 0.10 eV (2%), and 10 at higher charges by 0.25 eV (5%), and at worst by 0.53 eV. About a tenth of charged sites have a potential that is centred away from the guest, and can be further off. VASP's r²SCAN, at the same structures, differed from 21 energies of solution by a mean of 0.04 eV (1.5%). A search twice as hard found a site over 0.1 eV lower for 16 of 81 charges, and ended that much higher for 3. Real films have rarer and deeper sites, and other defects, than a few small cells do, and their density may differ.", "film_alone": {"atoms_in_a_cell": {"Nb": 30, "O": 75}, "density_g_per_cm3": 4.68, "r²SCAN_permittivity_at_Γ_as_a_median_of_three_cells": {"static": 28.26, "optical": 4.8}, "gap_at_Γ_eV": {"r²SCAN": 3.12, "r²SCAN+rVV10": 3.12, "PBEsol": 2.72, "HSE06": 4.12, "DD-PBE0": 4.53}}, "definitions": "An energy of solution is that of moving one atom from its own crystal (hcp Hf, relaxed in each semilocal method on a dense mesh), or from the vacuum, to the lowest site found in a cell. Any electrons go to or from the middle of that method's gap. A real contact sets another Fermi level, and each eV higher adds the charge × 1 eV, so a negative energy needn't mean that the metal dissolves. A charge is the whole cell's, and needn't be the guest's oxidation state. Its images are corrected by Kumagai and Oba's scheme. Charges from 0 to +4 were tried. A learned potential relaxed over 100 starts in a cell, in its voids and its bonds, and at each charge r²SCAN relaxed the lowest few and some others. In cell 1 r²SCAN also started from low sites found there for Ru. In cell 2 r²SCAN also started from low sites found there for Pt and Mn. The guest replaces no atom, so a slow reaction with the film could end lower. A charge has values only if r²SCAN leaves no loose electron, hole or spin in the film in at least half of the cells, though the film's own bonds may take up or give a pair of electrons. A level under 0 or over the gap lies in a band. Two of the film's atoms count as bonded up to 0.33 Å over their covalent radii's sum, unless both are Si, Ge, B or P and they share two or more N, O or C neighbours. A bond is listed as broken or made only if their distance also changes by over 0.5 Å, and a metal's contacts with metals, Si or Ge aren't listed.", "stablest_charge_at_mid-gap": {"r²SCAN": "+4", "r²SCAN+rVV10": "+4", "PBEsol": "+4", "HSE06": "+4", "DD-PBE0": "+4"}, "its_mean_energy_of_solution_eV": {"from_its_crystal": {"r²SCAN": -10.09, "r²SCAN+rVV10": -10.23, "PBEsol": -9.14}, "from_the_free_atom": {"r²SCAN": -16.45, "r²SCAN+rVV10": -16.92, "PBEsol": -16.2, "HSE06": -16.73, "DD-PBE0": -16.57}}, "references'_moments_μB": {"the_free_atom": 2.0}, "methods_agree_on": {"the_sign_from_its_crystal": true, "the_sign_from_the_free_atom": true}, "by_charge": {"+4": {"mean_from_its_crystal_eV": {"r²SCAN": -10.09, "r²SCAN+rVV10": -10.23, "PBEsol": -9.14}, "mean_from_the_free_atom_eV": {"r²SCAN": -16.45, "r²SCAN+rVV10": -16.92, "PBEsol": -16.2, "HSE06": -16.73, "DD-PBE0": -16.57}, "r²SCAN_lowest_sites": {"cell 1": {"from_its_crystal_eV": -9.45, "charge_correction_in_that_eV": 0.74, "film's_bonds_changed": {"broken": {"Nb–O": 12}, "made": {"Nb–O": 7}}, "neighbours_Å": "O 2.04, O 2.08, O 2.12, O 2.18, O 2.20, O 2.24, O 2.32, O 2.59", "guest's_Bader_charge_e": 2.76, "cell's_moment_μB": 0, "atoms_within_3.6_Å_of_the_guest_xyz": "O 0.22 -1.39 1.48; O 1.10 -1.26 -1.24; O 0.56 1.31 1.57; O -1.80 -1.14 -0.45; O -1.68 1.42 0.07; O 1.18 1.66 -0.95; O -0.86 0.41 -2.12; O 2.56 0.06 0.42; Nb -2.78 0.33 -1.51; Nb 2.29 2.18 0.69; Nb 0.28 -1.35 -3.10; Nb 0.53 1.90 -2.77; Nb 3.16 -1.29 -0.63"}, "cell 2": {"from_its_crystal_eV": -10.73, "charge_correction_in_that_eV": 0.52, "film's_bonds_changed": {"broken": {"Nb–O": 15}, "made": {"Nb–O": 13}}, "neighbours_Å": "O 2.10, O 2.11, O 2.13, O 2.14, O 2.15, O 2.18, O 2.20", "guest's_Bader_charge_e": 2.79, "cell's_moment_μB": 0, "atoms_within_3.6_Å_of_the_guest_xyz": "O -0.06 0.82 -1.93; O -0.41 2.04 0.33; O -0.51 -1.98 -0.59; O 1.52 -0.12 1.50; O -2.12 0.15 -0.34; O 1.63 -0.91 -1.14; O -0.86 -0.70 1.90; O 2.65 1.47 -0.22; Nb -0.23 2.81 -1.77; Nb 0.58 -0.03 3.30; Nb -1.27 -3.05 0.74; Nb 1.26 -2.68 -1.73; O -0.33 1.49 3.15"}}}}, "charges_with_no_value": {"0": "In r²SCAN an electron lies in the film, away from the guest, in most or all of the cells.", "+1": "In r²SCAN an electron lies in the film, away from the guest, in most or all of the cells.", "+2": "In r²SCAN an electron lies in the film, away from the guest, in most or all of the cells.", "+3": "In r²SCAN an electron lies in the film, away from the guest, in most or all of the cells."}, "run_times": ["the guest's starting places, by geometry alone, 2 runs: 4 s each on 4 vCPUs (AMD EPYC 9755).", "relaxations with a learned potential, and not DFT, 20 runs (106 atoms): 4 to 21 s each on one shared H100.", "relaxations at each charge, in r²SCAN at the searches' cutoff, in our DFT code, 2 runs (106 atoms): 85 to 94 s each on one H100.", "relaxations at each charge, in r²SCAN at the searches' cutoff, in our DFT code, 4 runs (106 atoms): 2 to 98 s each on 4 vCPUs (AMD EPYC 9755).", "single points in r²SCAN, then r²SCAN+rVV10, then PBEsol, with the search for lower states, in our DFT code, 4 runs (105 to 106 atoms): 90 to 179 s each on 8 vCPUs (AMD EPYC, AMD EPYC 9755, Intel Xeon).", "single points in HSE06, then DD-PBE0, with the search for lower states, in our DFT code, 2 runs (105 atoms): 14 to 19 s each on one H200.", "relaxations of the film with the guest taken out, in r²SCAN at the searches' cutoff, in our DFT code, 2 runs (105 atoms): 131 to 143 s each on 4 vCPUs (AMD EPYC 9755).", "single points in r²SCAN, with the search for lower states, in our DFT code, 2 runs (105 atoms): 101 to 117 s each on 8 vCPUs (AMD EPYC 9755).", "single points in HSE06, then DD-PBE0, with the search for lower states, in our DFT code, 2 runs (106 atoms): 20 to 24 s each on one H100.", "the free atom in r²SCAN, in our DFT code (1 atoms): 132 s on 8 vCPUs (AMD EPYC).", "the free atom in r²SCAN+rVV10, in our DFT code (1 atoms): 177 s on 8 vCPUs (AMD EPYC).", "the free atom in PBEsol, in our DFT code (1 atoms): 54 s on 8 vCPUs (AMD EPYC).", "the free atom in HSE06, in our DFT code (1 atoms): 108 s on 8 vCPUs (AMD EPYC).", "the free atom in DD-PBE0, in our DFT code (1 atoms): 134 s on 8 vCPUs (AMD EPYC 9755).", "the guest's own crystal, relaxed in r²SCAN, in our DFT code (2 atoms): 23 s on 8 vCPUs (AMD EPYC).", "the guest's own crystal, relaxed in r²SCAN+rVV10, in our DFT code (2 atoms): 26 s on 8 vCPUs (AMD EPYC).", "the guest's own crystal, relaxed in PBEsol, in our DFT code (2 atoms): 13 s on 8 vCPUs (AMD EPYC)."]}